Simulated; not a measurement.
{"formula": "Pd6CuAl", "space_group": "P4/mmm", "property": "optical response and colour of a metal", "method": {"name": "r²SCAN", "program": "dft", "known_error": "In our tests on 21 metals, its reflectance near 633 nm missed the measured one by 4 percentage points in the median, but by 19 to 28 in copper, TiN and AuAl₂, and in an earlier test by 38 in VN."}, "notes": ["The spectrum is that of independent particles, without local fields or spin–orbit coupling. The free electrons' damping isn't calculated, but taken as 0.1 eV. The transitions between bands are smeared by 0.1 eV, and their lifetimes, which would smooth peaks and dips, are left out.", "A reflectance is a flat surface's at normal incidence, and the colour is that of its mirror reflection in daylight. They and ε are means over polarisations. The film is free-standing and has that mean ε, and the sunlight is AM1.5G. The sphere is far smaller than the wavelength, and a value for a range is a mean over photon energy.", "The lowest plasmon is taken as the first energy at which ε₁ rises through zero with an ε₂ under 2, or under 5 if that zero is sharp."], "structure": {"cell": {"a": 5.458, "c": 3.848}, "sites": [["Pd", "2e", 0, 0.5, 0.5], ["Pd", "4j", 0.251, 0.251, 0], ["Cu", "1b", 0, 0, 0.5], ["Al", "1d", 0.5, 0.5, 0.5]], "relaxed_in": "r²SCAN", "starting_structure": "a calculated one from the Alexandria database"}, "values": {"unscreened_plasma_energy_of_free_electrons_eV": 5.92, "polarisation_of_plasmon_and_onset": "none, as they are those of the mean ε", "lowest_plasmon_eV": null, "interband_onset_eV": null, "reflectance_percent": {"450 nm": 58, "550 nm": 65, "633 nm": 66, "650 nm": 66}, "permittivity_at_633_nm": {"ε1": -11, "ε2": 19}, "interband_ε2": {"0.5 eV": 87, "0.75 eV": 55, "1 eV": 26, "1.25 eV": 22, "1.5 eV": 23, "2 eV": 18, "3 eV": 9.7, "5 eV": 6.3}, "plasmonic_quality_−ε1/ε2_at_633_nm": 0.58, "colour_CIELAB": {"L*": 84, "a*": -1, "b*": 6, "C*": 6}, "sunlight_absorbed_by_an_opaque_piece_percent": 30, "daylight_through_a_10_nm_film_percent": 25, "width_of_hyperbolic_range_eV": 0.0, "absorption_of_a_small_sphere_in_water_um2_per_um3": {"400 to 700 nm": 19, "700 to 1350 nm": 4.3}, "mean_interband_ε2_from_800_to_2500_nm": 39}, "ground_state": {"method": "r²SCAN", "program": "dft", "energy_above_hull_meV_per_atom": 52, "magnetic_order": "none"}, "notes_on_the_results": {"notes": ["The mean ε₁ first rises through zero at 7.10 eV, but with an ε₂ of 2.9 that is too damped to count as a plasmon. With such a loss a zero counts only if its width is under a fifth of its energy, and this one's width is 5.52 eV. The mean ε has no plasmon up to 24 eV.", "The mean ε₂ of the transitions between bands is already over 1 at 0.3 eV, the lowest energy that is looked at, so no onset is given.", "The absorption of a small sphere of it in water has no strong, clear peak between 0.5 and 5 eV, but rises to 75 μm² per μm³ by 5 eV. The sphere's plasmon needs ε₁ near −3.5 and a small ε₂."]}, "run_times": {"this_property": ["r²SCAN single point with independent-particle optics (8 atoms, 504 k-points, 252-point k-mesh for the optics, 133 bands, k·p interpolation between the k-points): 69 s on 4 vCPUs (AMD EPYC)."]}}